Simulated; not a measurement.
{"material": "P6₃/mmc MoS₂(0001) on P4₂/ncm AuBr(001)", "family": "junctions of semiconductors and insulators", "design": {"substrate": "AuBr", "film": "MoS2", "fit": 1}, "method": "One abrupt interface between two stoichiometric slabs in vacuum, at 0 K, with the film strained to the substrate. Indices are on the axes of each space group's standard setting. Each crystal was relaxed beforehand in r²SCAN+rVV10 in VASP. The learned potential PET-MAD ranked its faces and endings, and with D3 chose the arrangement, and but for magnetic metals and some other magnets set the film's thinning and inner displacements and each slab's far face, which DFT holds as they are. r²SCAN+rVV10 in our DFT code (PAW, 480 eV, dipole correction) relaxed up to 6 Å on each side of the interface, and the same atoms of each slab alone, for up to three pairs of endings. The values are those of the pair with the highest work of separation less the cost of its two cuts, which is the potential's less what the bare slabs gain in DFT. Band edges are those of the unstrained bulk crystals in HSE06, plus any spin–orbit shift from r²SCAN in VASP, lined up by the atoms' potentials in each slab's middle, and followed to the interface along any field there.", "check_against_measurements": {"summary": "The valence offsets were compared with published measurements on 103 pairs, whatever face was measured, and the conduction offsets on 40, many of them derived from measured gaps. They were 0.91 and 0.93 eV off (root mean square). Half of the valence offsets were within 0.38 eV, but 19 missed by over 1 eV, and the worst by 3.9 eV. Sorted afterwards, those with a face that is said to be made neutral by a partly filled plane, or with a warning of a field, did no better than predicting no change, and those with a gap of over 6 eV were about 1.2 eV off. The work and the dipole are unchecked. About a fifth of the library was added after this comparison: most of its magnets, ordered alloys and semimetals, every crystal of over 24 atoms, and those with Pr, Nd or a noble gas.", "properties": {"valence offset": {"bar": "missed, with a mean error in a change of 0.92 eV, against a bar of 0.35 and 1.76 for predicting no change", "least_change_taken_as_resolved": "0.95 eV"}, "conduction offset": {"bar": "missed, with a mean error in a change of 0.70 eV, against a bar of 0.35 and 1.42 for predicting no change", "least_change_taken_as_resolved": "0.95 eV"}}}, "warnings": ["Nothing tests how far the two crystals would react in time, or whether this interface could be grown. Other faces, endings or oxygen contents can give very different values."], "caution": "Some of these results are doubtful; see the notes after them.", "substrate": {"formula": "AuBr", "space_group": "P4_2/ncm", "lattice_lengths_A": [4.184, 4.184, 12.564], "face": "(001)", "cells_in_the_ending": 1, "outer_planes_before_relaxing": "Br, Au₂ at 2.0 Å", "on_the_relaxed_bare_face": "each element's outermost atom lies at a depth of 0.0 Å for Br and 2.0 Å for Au", "hse06_gap_eV": 2.5, "r2scan_rvv10_gap_without_spin_orbit_coupling_eV": 1.82, "spin_orbit_coupling_included": true, "bare_ionisation_energy_eV": 5.8, "bare_electron_affinity_eV": 3.29}, "film": {"formula": "MoS2", "space_group": "P6_3/mmc", "lattice_lengths_A": [3.175, 3.175, 12.402], "face": "(0001)", "cells_in_the_ending": 1, "outer_planes_before_relaxing": "S, Mo at 1.6 Å", "on_the_relaxed_bare_face": "each element's outermost atom lies at a depth of 0.0 Å for S and 1.6 Å for Mo", "note": "The lattice lengths are the unstrained crystal's, and the bare levels the strained film's.", "hse06_gap_eV": 1.45, "r2scan_rvv10_gap_without_spin_orbit_coupling_eV": 1.01, "spin_orbit_coupling_included": true, "bare_ionisation_energy_eV": 5.73, "bare_electron_affinity_eV": 4.28}, "fit": "12 cells of MoS₂(0001) on 6 of AuBr(001), with [11-20] along [120], in 105.0 Å² and 216 atoms; the film is strained by +3.6% and −3.2% in the plane and +0.6% along its normal", "values": {"valence_offset_eV": 0.13, "conduction_offset_eV": -0.93, "work_of_separation_J_per_m2": 0.24, "shortest_distance_across_A": 3.31, "interface_dipole_eV": 0.06, "alignment": "between types I and II, as the two valence edges are nearly level"}, "standard_errors": {}, "definitions": {"valence_offset_eV": "The film's valence edge less the substrate's.", "conduction_offset_eV": "The film's conduction edge less the substrate's.", "work_of_separation_J_per_m2": "The energy to part the interface into two relaxed slabs, with the film still strained.", "shortest_distance_across_A": "The shortest distance between an atom of the substrate and one of the film.", "interface_dipole_eV": "How far joining raises the film's levels against the substrate's, from where a common vacuum level puts them."}, "search": ["the learned potential PET-MAD, with D3's dispersion, relaxed 32 placings, and has a work of separation of 0.25 J/m² for this one", "AuBr ends, before relaxing and in one cell of its face, in Br, Au₂ at 2.0 Å", "MoS₂ ends, before relaxing and in one cell of its face, in S, Mo at 1.6 Å"], "other_endings": [], "bonding": "shortest distance across 3.31 Å (S–Br, the film's atom first); contacts within 1.17 times their covalent radii and 0.7 Å of both atoms' shortest: none", "structure": {"cell_A": [[4.184, 8.367, 0.0], [-8.367, 8.367, 0.0], [0.0, 0.0, 56.0]], "symbols": "Br Au Au Br Br Au Au Br Br Au Au Br Br Au Au Br Br Au Au Br Br Au Au Br Br Au Au Br Br Au Au Br Br Au Au Br Br Au Au Br Br Au Au Br Br Au Au Br Br Au Au Br Br Au Au Br Br Au Au Br Br Au Au Br Br Au Au Br Br Au Au Br S Mo S S Mo S S Mo S S Mo S S Mo S S Mo S S Mo S S Mo S S Mo S S Mo S S Mo S S Mo S S Mo S S Mo S S Mo S S Mo S S Mo S S Mo S S Mo S S Mo S S Mo S S Mo S S Mo S S Mo S S Mo S S Mo S S Mo S S Mo S S Mo S S Mo S S Mo S S Mo S S Mo S S Mo S S Mo S S Mo S S Mo S S Mo S S Mo S S Mo S S Mo S S Mo S S Mo S S Mo S S Mo S S Mo S S Mo S S Mo S", "substrate_atoms": 72, "positions_from_the_learned_potential_A": [[-4.18, 6.27, 7.29], [-3.14, 5.22, 9.29], [-1.04, 7.31, 9.29], [-2.09, 4.18, 11.27], [-4.18, 6.28, 13.57], [-1.05, 5.23, 15.56], [-3.14, 7.32, 15.56], [-2.09, 4.18, 17.55], [-4.17, 6.27, 19.86], [-3.12, 5.22, 21.84], [-1.06, 7.34, 21.84], [-2.06, 4.17, 23.83], [-4.18, 10.46, 7.29], [-3.14, 9.41, 9.29], [-1.04, 11.5, 9.29], [-2.09, 8.36, 11.27], [-4.18, 10.46, 13.57], [-1.05, 9.41, 15.56], [-3.14, 11.5, 15.56], [-2.09, 8.37, 17.55], [-4.19, 10.47, 19.85], [-3.14, 9.43, 21.84], [-1.03, 11.5, 21.8], [-2.11, 8.38, 23.84], [-4.18, 14.64, 7.29], [-3.14, 13.59, 9.29], [-5.23, 7.31, 9.29], [-2.09, 12.54, 11.27], [-4.18, 14.64, 13.57], [-5.23, 5.23, 15.56], [-7.32, 7.32, 15.56], [-2.09, 12.55, 17.55], [-4.19, 14.65, 19.83], [-3.13, 13.59, 21.8], [-5.22, 7.32, 21.84], [-2.07, 12.55, 23.79], [0.0, 2.09, 7.29], [-7.32, 9.41, 9.29], [-5.23, 11.5, 9.29], [-6.27, 8.36, 11.27], [-0.0, 2.09, 13.57], [-5.23, 9.41, 15.56], [1.05, 3.14, 15.56], [-6.28, 8.37, 17.55], [0.02, 2.07, 19.86], [-7.3, 9.4, 21.85], [-5.24, 11.52, 21.83], [-6.25, 8.35, 23.85], [0.0, 6.27, 7.29], [1.05, 5.22, 9.29], [3.14, 7.31, 9.29], [-6.27, 12.54, 11.27], [0.0, 6.28, 13.57], [-5.23, 13.6, 15.56], [1.05, 7.32, 15.56], [2.09, 4.18, 17.55], [-0.02, 6.3, 19.84], [1.03, 5.24, 21.82], [3.14, 7.32, 21.83], [2.06, 4.2, 23.82], [0.0, 10.46, 7.29], [1.05, 9.41, 9.29], [-1.04, 3.13, 9.29], [2.09, 8.36, 11.27], [0.0, 10.46, 13.57], [-1.05, 1.05, 15.56], [1.05, 11.5, 15.56], [2.09, 8.37, 17.55], [0.03, 10.44, 19.83], [1.06, 9.41, 21.83], [-1.03, 3.13, 21.83], [2.11, 8.36, 23.83], [1.4, 5.14, 48.71], [1.26, 6.99, 47.15], [1.4, 5.14, 45.6], [1.24, 6.98, 42.55], [1.38, 5.13, 41.0], [1.24, 6.98, 39.44], [1.37, 5.13, 36.32], [1.24, 6.98, 34.76], [1.37, 5.13, 33.2], [1.2, 6.97, 30.16], [1.34, 5.11, 28.61], [1.2, 6.96, 27.05], [-0.34, 7.93, 48.71], [-0.48, 9.78, 47.15], [-0.34, 7.93, 45.6], [-0.5, 9.77, 42.55], [-0.37, 7.92, 41.0], [-0.5, 9.77, 39.44], [-0.37, 7.92, 36.32], [-0.5, 9.76, 34.76], [-0.37, 7.92, 33.2], [-0.54, 9.75, 30.16], [-0.4, 7.9, 28.6], [-0.54, 9.75, 27.05], [-2.09, 10.72, 48.71], [-2.22, 12.57, 47.15], [-2.09, 10.72, 45.6], [-2.24, 12.56, 42.55], [-2.11, 10.71, 41.0], [-2.25, 12.56, 39.44], [-2.11, 10.7, 36.32], [-2.25, 12.55, 34.76], [-2.11, 10.7, 33.2], [-2.28, 12.54, 30.17], [-2.15, 10.69, 28.61], [-2.28, 12.54, 27.07], [-3.83, 13.51, 48.71], [-3.97, 15.36, 47.15], [-3.83, 13.51, 45.6], [-3.99, 15.35, 42.55], [-3.85, 13.5, 41.0], [-3.99, 15.35, 39.44], [-3.86, 13.49, 36.32], [-3.99, 15.34, 34.76], [-3.86, 13.49, 33.2], [-4.03, 15.34, 30.16], [-3.89, 13.48, 28.62], [-4.02, 15.32, 27.05], [0.0, 2.35, 48.71], [-0.13, 4.2, 47.15], [0.01, 2.35, 45.6], [-0.15, 4.19, 42.55], [-0.02, 2.34, 41.0], [-0.15, 4.19, 39.44], [-0.02, 2.34, 36.32], [-0.15, 4.19, 34.76], [-0.02, 2.34, 33.2], [-0.19, 4.17, 30.16], [-0.06, 2.33, 28.61], [-0.19, 4.17, 27.05], [-1.74, 5.14, 48.71], [-1.87, 6.99, 47.15], [-1.74, 5.14, 45.6], [-1.9, 6.98, 42.55], [-1.76, 5.13, 41.0], [-1.9, 6.98, 39.44], [-1.76, 5.13, 36.32], [-1.9, 6.98, 34.76], [-1.76, 5.13, 33.2], [-1.93, 6.96, 30.16], [-1.8, 5.11, 28.61], [-1.93, 6.95, 27.05], [-3.48, 7.93, 48.71], [-3.62, 9.78, 47.15], [-3.48, 7.93, 45.6], [-3.64, 9.77, 42.55], [-3.5, 7.92, 41.0], [-3.64, 9.77, 39.44], [-3.51, 7.92, 36.32], [-3.64, 9.76, 34.76], [-3.51, 7.92, 33.2], [-3.68, 9.75, 30.16], [-3.54, 7.9, 28.6], [-3.68, 9.75, 27.05], [-5.23, 10.72, 48.71], [-5.36, 12.57, 47.15], [-5.22, 10.72, 45.6], [-5.38, 12.56, 42.55], [-5.25, 10.71, 41.0], [-5.38, 12.56, 39.44], [-5.25, 10.7, 36.32], [-5.38, 12.55, 34.76], [-5.25, 10.7, 33.2], [-5.42, 12.54, 30.17], [-5.28, 10.69, 28.61], [-5.41, 12.54, 27.06], [2.79, 7.93, 48.71], [2.66, 9.78, 47.15], [2.79, 7.93, 45.6], [2.64, 9.77, 42.55], [2.77, 7.92, 41.0], [2.64, 9.77, 39.44], [2.77, 7.92, 36.32], [2.63, 9.76, 34.76], [2.77, 7.92, 33.2], [2.6, 9.75, 30.16], [2.73, 7.9, 28.6], [2.6, 9.76, 27.05], [1.05, 10.72, 48.71], [-3.27, 4.2, 47.15], [1.05, 10.72, 45.6], [-3.29, 4.19, 42.55], [1.03, 10.71, 41.0], [-3.29, 4.19, 39.44], [1.02, 10.7, 36.32], [-3.29, 4.19, 34.76], [1.03, 10.7, 33.2], [-3.33, 4.17, 30.17], [0.99, 10.69, 28.61], [-3.34, 4.17, 27.06], [-4.88, 5.14, 48.71], [-5.01, 6.99, 47.15], [-4.88, 5.14, 45.6], [-5.03, 6.98, 42.55], [-4.9, 5.13, 41.0], [-5.03, 6.98, 39.44], [-4.9, 5.13, 36.32], [-5.04, 6.98, 34.76], [-4.9, 5.13, 33.2], [-5.07, 6.97, 30.16], [-4.94, 5.11, 28.62], [-5.07, 6.96, 27.05], [-6.62, 7.93, 48.71], [-6.75, 9.78, 47.15], [-6.62, 7.93, 45.6], [-6.78, 9.77, 42.55], [-6.64, 7.92, 41.0], [-6.78, 9.77, 39.44], [-6.65, 7.92, 36.32], [-6.78, 9.76, 34.76], [-6.64, 7.92, 33.2], [-6.82, 9.75, 30.16], [-6.68, 7.9, 28.6], [-6.82, 9.76, 27.05]], "relaxed_positions_A": [[-4.18, 6.27, 7.29], [-3.14, 5.22, 9.29], [-1.04, 7.31, 9.29], [-2.09, 4.18, 11.27], [-4.18, 6.28, 13.57], [-1.05, 5.23, 15.56], [-3.14, 7.32, 15.56], [-2.09, 4.18, 17.55], [-4.17, 6.27, 19.86], [-3.12, 5.22, 21.83], [-1.06, 7.34, 21.84], [-2.07, 4.17, 23.82], [-4.18, 10.46, 7.29], [-3.14, 9.41, 9.29], [-1.04, 11.5, 9.29], [-2.09, 8.36, 11.27], [-4.18, 10.46, 13.57], [-1.05, 9.41, 15.56], [-3.14, 11.5, 15.56], [-2.09, 8.37, 17.55], [-4.19, 10.46, 19.85], [-3.14, 9.42, 21.83], [-1.03, 11.51, 21.79], [-2.11, 8.39, 23.83], [-4.18, 14.64, 7.29], [-3.14, 13.59, 9.29], [-5.23, 7.31, 9.29], [-2.09, 12.54, 11.27], [-4.18, 14.64, 13.57], [-5.23, 5.23, 15.56], [-7.32, 7.32, 15.56], [-2.09, 12.55, 17.55], [-4.19, 14.65, 19.83], [-3.12, 13.59, 21.79], [-5.22, 7.32, 21.84], [-2.08, 12.55, 23.77], [0.0, 2.09, 7.29], [-7.32, 9.41, 9.29], [-5.23, 11.5, 9.29], [-6.27, 8.36, 11.27], [0.0, 2.09, 13.57], [-5.23, 9.41, 15.56], [1.05, 3.14, 15.56], [-6.28, 8.37, 17.55], [0.02, 2.07, 19.86], [-7.3, 9.4, 21.85], [-5.24, 11.52, 21.82], [-6.26, 8.36, 23.84], [0.0, 6.27, 7.29], [1.05, 5.22, 9.29], [3.14, 7.31, 9.29], [-6.27, 12.54, 11.27], [0.0, 6.28, 13.57], [-5.23, 13.6, 15.56], [1.05, 7.32, 15.56], [2.09, 4.18, 17.55], [-0.02, 6.3, 19.84], [1.04, 5.24, 21.81], [3.14, 7.32, 21.82], [2.07, 4.2, 23.8], [0.0, 10.46, 7.29], [1.05, 9.41, 9.29], [-1.04, 3.13, 9.29], [2.09, 8.36, 11.27], [0.0, 10.46, 13.57], [-1.05, 1.05, 15.56], [1.05, 11.5, 15.56], [2.09, 8.37, 17.55], [0.03, 10.44, 19.82], [1.06, 9.4, 21.82], [-1.03, 3.13, 21.83], [2.11, 8.36, 23.81], [1.41, 5.15, 48.78], [1.28, 7.0, 47.23], [1.41, 5.16, 45.67], [1.25, 6.99, 42.63], [1.39, 5.14, 41.07], [1.25, 6.99, 39.52], [1.38, 5.14, 36.39], [1.25, 6.99, 34.83], [1.39, 5.14, 33.28], [1.2, 6.96, 30.15], [1.34, 5.11, 28.61], [1.2, 6.96, 27.05], [-0.33, 7.94, 48.78], [-0.47, 9.79, 47.23], [-0.33, 7.94, 45.67], [-0.49, 9.78, 42.63], [-0.36, 7.93, 41.07], [-0.49, 9.78, 39.52], [-0.36, 7.93, 36.39], [-0.49, 9.78, 34.83], [-0.36, 7.93, 33.28], [-0.54, 9.75, 30.16], [-0.4, 7.9, 28.6], [-0.54, 9.75, 27.05], [-2.08, 10.73, 48.78], [-2.21, 12.58, 47.23], [-2.08, 10.73, 45.67], [-2.23, 12.57, 42.63], [-2.1, 10.72, 41.07], [-2.23, 12.57, 39.52], [-2.1, 10.72, 36.39], [-2.24, 12.57, 34.83], [-2.1, 10.72, 33.28], [-2.28, 12.54, 30.17], [-2.15, 10.69, 28.61], [-2.29, 12.54, 27.08], [-3.82, 13.52, 48.78], [-3.95, 15.37, 47.23], [-3.82, 13.52, 45.67], [-3.98, 15.36, 42.63], [-3.84, 13.51, 41.07], [-3.98, 15.36, 39.52], [-3.85, 13.51, 36.39], [-3.98, 15.36, 34.83], [-3.84, 13.51, 33.28], [-4.03, 15.34, 30.16], [-3.89, 13.48, 28.62], [-4.03, 15.33, 27.05], [0.01, 2.36, 48.78], [-0.12, 4.21, 47.23], [0.02, 2.37, 45.67], [-0.14, 4.2, 42.63], [-0.01, 2.35, 41.07], [-0.14, 4.2, 39.52], [-0.01, 2.35, 36.39], [-0.14, 4.2, 34.83], [-0.01, 2.35, 33.28], [-0.19, 4.17, 30.16], [-0.06, 2.33, 28.61], [-0.19, 4.17, 27.05], [-1.73, 5.15, 48.78], [-1.86, 7.0, 47.23], [-1.73, 5.16, 45.67], [-1.88, 6.99, 42.63], [-1.75, 5.14, 41.07], [-1.89, 6.99, 39.52], [-1.75, 5.14, 36.39], [-1.89, 6.99, 34.83], [-1.75, 5.14, 33.28], [-1.93, 6.96, 30.15], [-1.8, 5.11, 28.61], [-1.93, 6.95, 27.05], [-3.47, 7.94, 48.78], [-3.61, 9.79, 47.23], [-3.47, 7.94, 45.67], [-3.63, 9.78, 42.63], [-3.49, 7.93, 41.07], [-3.63, 9.78, 39.52], [-3.5, 7.93, 36.39], [-3.63, 9.78, 34.83], [-3.5, 7.93, 33.28], [-3.68, 9.75, 30.16], [-3.54, 7.9, 28.6], [-3.68, 9.75, 27.05], [-5.21, 10.73, 48.78], [-5.35, 12.58, 47.23], [-5.21, 10.73, 45.67], [-5.37, 12.57, 42.63], [-5.24, 10.72, 41.07], [-5.37, 12.57, 39.52], [-5.24, 10.72, 36.39], [-5.37, 12.57, 34.83], [-5.24, 10.72, 33.28], [-5.42, 12.54, 30.17], [-5.28, 10.69, 28.61], [-5.41, 12.54, 27.07], [2.8, 7.94, 48.78], [2.67, 9.79, 47.23], [2.81, 7.94, 45.67], [2.65, 9.78, 42.63], [2.78, 7.93, 41.07], [2.65, 9.78, 39.52], [2.78, 7.93, 36.39], [2.65, 9.78, 34.83], [2.78, 7.93, 33.28], [2.6, 9.75, 30.16], [2.73, 7.9, 28.6], [2.6, 9.76, 27.05], [1.06, 10.73, 48.78], [-3.26, 4.21, 47.23], [1.06, 10.73, 45.67], [-3.28, 4.2, 42.63], [1.04, 10.72, 41.07], [-3.28, 4.2, 39.52], [1.04, 10.72, 36.39], [-3.28, 4.2, 34.83], [1.04, 10.72, 33.28], [-3.33, 4.17, 30.16], [0.99, 10.69, 28.61], [-3.34, 4.17, 27.06], [-4.87, 5.15, 48.78], [-5.0, 7.0, 47.23], [-4.86, 5.16, 45.67], [-5.02, 6.99, 42.63], [-4.89, 5.14, 41.07], [-5.02, 6.99, 39.52], [-4.89, 5.14, 36.39], [-5.02, 6.99, 34.83], [-4.89, 5.14, 33.28], [-5.07, 6.97, 30.16], [-4.94, 5.12, 28.62], [-5.07, 6.96, 27.05], [-6.61, 7.94, 48.78], [-6.74, 9.79, 47.23], [-6.61, 7.94, 45.67], [-6.77, 9.78, 42.63], [-6.63, 7.93, 41.07], [-6.77, 9.78, 39.52], [-6.63, 7.93, 36.39], [-6.77, 9.78, 34.83], [-6.63, 7.93, 33.28], [-6.82, 9.75, 30.16], [-6.68, 7.9, 28.6], [-6.82, 9.76, 27.05]], "largest_force_eV_per_A": 0.019}, "notes_on_the_results": {"warnings": ["The calculated cell of AuBr differs in shape from its measured one by over 5%, so the fit and the strains may not be the real crystal's."]}, "run_times": ["structure search with the learned potential PET-MAD and D3 (216 atoms): 191 s on 16 vCPUs (Intel Xeon).", "r²SCAN+rVV10 potentials and edges of a bulk crystal in our DFT code, 2 runs (6 to 8 atoms): 5 s each on 16 vCPUs (AMD EPYC, Intel Xeon).", "HSE06 band edges of a bulk crystal in our DFT code, 2 runs (6 to 8 atoms): 6 to 9 s each on 16 vCPUs (AMD EPYC).", "r²SCAN+rVV10 relaxation of a slab in our DFT code, 3 runs (72 to 216 atoms): 35 to 313 s each on 16 vCPUs (AMD EPYC).", "r²SCAN+rVV10 single point of a slab in our DFT code (216 atoms): 209 s on 60 vCPUs (AMD EPYC).", "r²SCAN+rVV10 single point of a slab in our DFT code, 2 runs (72 to 144 atoms): 92 to 141 s each on 16 vCPUs (Intel Xeon)."]}